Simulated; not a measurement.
{"formula": "PdSeICl", "space_group": "P-1", "property": "electric field gradients and quadrupole couplings", "method": {"name": "r²SCAN+rVV10", "program": "dft", "known_error": "In our tests on 74 crystals, 83 quadrupole couplings of various elements lay typically 10% from the measured ones, and within 25% four times in five, though small ones can be far off."}, "notes": ["The gradients are for atoms at rest. Vzz is the tensor's principal value of largest size. A coupling is the size of eQVzz/h, for the isotope's tabulated quadrupole moment Q (Stone, IAEA, INDC(NDS)-0833, 2021).", "Spin–orbit coupling is left out, which can move the gradients at and beside I. In our tests it moved some heavy elements' by next to nothing, and Bi's in Bi₂Se₃ by over half."], "caution": "The crystal's structure or ground state is in some doubt; see the notes after the results.", "values": {"sites": {"Pd": {"Vzz_1e21_V_per_m2": null}, "Se": {"Vzz_1e21_V_per_m2": 34.7, "asymmetry": 0.15}, "I": {"Vzz_1e21_V_per_m2": 111, "asymmetry": 0.06, "isotope": "127I", "quadrupole_coupling_size_MHz": 1844, "highest_NQR_line_MHz": 553}, "Cl": {"Vzz_1e21_V_per_m2": -10.6, "asymmetry": 0.54, "Vzz_axis": "at 87° to its shortest bond (to Pd)", "isotope": "35Cl", "quadrupole_coupling_size_MHz": 20.9, "highest_NQR_line_MHz": 10.9}}}, "structure": {"cell": {"a": 4.111, "b": 6.599, "c": 8.778, "alpha": 113.87, "beta": 93.08, "gamma": 98.61}, "sites": [["Pd", "2i", 0.2385, 0.2525, 0.5038], ["Se", "2i", 0.3556, 0.6559, 0.6573], ["I", "2i", 0.2883, 0.2856, 0.0731], ["Cl", "2i", 0.1271, 0.8535, 0.3211]], "relaxed_in": "r²SCAN+rVV10", "starting_structure": "a calculated one, made by putting other elements into a structure from the Materials Project or the Crystallography Open Database and relaxing it with the learned potential PET-OMat"}, "ground_state": {"method": "r²SCAN+rVV10", "program": "dft", "energy_above_hull_meV_per_atom": 31, "magnetic_order": "none"}, "notes_on_the_results": {"notes": ["In 10²¹ V/m², Vzz comes out as −7.44 (asymmetry 0.44) at Pd. That isn't given as a value, since it's what is left of large parts that cancel, on which our codes have disagreed.", "By Löwdin's projections, Cl's p orbital along the axis of Vzz holds 1.94 electrons, and the two across it 1.76 each on average. These counts move charge from anions to cations, so they compare only between sites with like neighbours, and to about 0.03 electron. In our tests an imbalance of under 0.2 electron followed the gradient poorly.", "The remaining notes are on the crystal's structure and ground state.", "The crystal's relaxation moved far from the starting structure.", "In our tests on compounds of Rh, Ir, Pd, Pt or Au with oxygen or a halogen, so narrow a gap in r²SCAN+rVV10 was typically 45 to 65% narrower than HSE06's, which may itself be too wide."]}, "run_times": {"this_property": ["r²SCAN+rVV10 single point with electric field gradients (8 atoms, 200 k-points): 16 s on 16 vCPUs (Intel Xeon).", "r²SCAN+rVV10 single point (8 atoms, 200 k-points): 18 s on 16 vCPUs (Intel Xeon).", "Together these used 9.1 vCPU-minutes."]}}